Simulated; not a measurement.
{"material": "amorphous AlYO₃ on Si", "family": "amorphous insulators on silicon, germanium and other cubic channels", "design": {"channel": "Si", "host": "Y", "guest": "Al", "share": 0.5, "nitrogen": 0}, "what": "one cell of amorphous AlYO₃", "formula": "Al22Y22O66", "method": "Quenched from the melt with the learned potential PET-MAD, which also gave the vibrations, and relaxed with its cell in r²SCAN (our DFT code). The gap with vibrations is from one snapshot, so its difference from the gap at rest is noisy. A gap is at Γ. It passes over one filled level for every 20 anions, and up to as many empty ones that are spread over fewer than ten atoms. The optical permittivity is from r²SCAN in VASP.", "check_against_measurements": {"summary": "This method failed its check, against internal photoemission from one group on 12 channels and photoemission from seven groups on silicon. Between channels, a change in the insulator's conduction edge over the channel's valence edge was 0.68 eV off (root mean square), where 0.5 was allowed and predicting no change gives 0.70. A change of insulator was 0.69 eV off for electrons, against 0.64, and 0.87 for holes, against 0.92. Without silica, both were about twice as far off as predicting no change. Against internal photoemission, the conduction edges of insulators other than silica lay 0.5 eV too low on silicon, on average, and 0.5 eV too high on germanium. Barriers for holes were 0.7 eV too high on average, and Al₂O₃'s and HfO₂'s on silicon 0.9 to 2.3 eV too high. Nine of the alloy channels weren't compared, SiGe among them. The channel's gap, which the barrier for electrons subtracts, is unchecked, as are the density, the permittivity and the bonds.", "properties": {}}, "caveats": ["By our own rule, a cell is partly crystallised if its cations' strongest Bragg peak is over half a perfect crystal's. Glassy ones have 0.15 to 0.4 of it, and some lie between.", "The hybrid's gaps of these glasses can miss those of real films by about 2 eV either way. Silica's is 9.9 eV against a measured 8.9 (Afanas'ev and Stesmans, 2000)."], "quench_ps": 13.8, "partly_crystallised": false, "density_g_cm3": 3.995, "optical_permittivity_zz": 3.149, "gap_ev": {"r2scan": 4.327, "hse06": 5.324, "dielectric_dependent_pbe0": 6.688, "dielectric_dependent_pbe0_with_vibrations": 6.553}, "cations": {"Al": {"anions_around": 4.273, "median_bond_angstrom": 1.773}, "Y": {"anions_around": 6.545, "median_bond_angstrom": 2.32}}, "largest_force_left_ev_angstrom": 0.014, "structure_from_learned_potential": {"lattice_angstrom": [[11.456, 0.0, 0.0], [0.0, 11.456, 0.0], [0.0, 0.0, 11.456]], "sites_fractional": [["Al", 0.2464, 0.2109, 0.8634], ["O", 0.4497, 0.8553, 0.474], ["O", 0.6712, 0.7815, 0.4378], ["Y", 0.9523, 0.9901, 0.1499], ["O", 0.5094, 0.4794, 0.2351], ["Y", 0.6707, 0.5117, 0.0862], ["O", 0.0777, 0.3822, 0.0381], ["O", 0.3133, 0.4874, 0.3855], ["Y", 0.2118, 0.9612, 0.0109], ["O", 0.7511, 0.6086, 0.9376], ["O", 0.0093, 0.6872, 0.8497], ["O", 0.7578, 0.427, 0.6977], ["O", 0.5727, 0.17, 0.7328], ["Y", 0.3916, 0.4955, 0.8602], ["O", 0.2264, 0.7554, 0.5458], ["Al", 0.3536, 0.7904, 0.763], ["Y", 0.9964, 0.9281, 0.7924], ["Y", 0.8314, 0.7535, 0.3015], ["Y", 0.4255, 0.7289, 0.0913], ["O", 0.9601, 0.4409, 0.8171], ["Y", 0.6773, 0.0134, 0.734], ["O", 0.917, 0.2087, 0.4223], ["O", 0.1582, 0.3228, 0.8131], ["Y", 0.625, 0.7265, 0.8598], ["O", 0.4292, 0.2724, 0.4357], ["Al", 0.4855, 0.9432, 0.9619], ["O", 0.7052, 0.2381, 0.2914], ["Al", 0.1544, 0.6887, 0.9052], ["O", 0.8419, 0.4265, 0.1075], ["Y", 0.1402, 0.7198, 0.2037], ["O", 0.0223, 0.9071, 0.987], ["O", 0.5066, 0.7345, 0.2659], ["Y", 0.0306, 0.8874, 0.4718], ["Al", 0.6294, 0.5029, 0.6387], ["Y", 0.8945, 0.5878, 0.6994], ["O", 0.2954, 0.613, 0.1822], ["Al", 0.9848, 0.4595, 0.1385], ["Al", 0.7211, 0.9252, 0.0255], ["O", 0.2077, 0.9622, 0.4374], ["O", 0.3166, 0.1792, 0.7199], ["O", 0.3485, 0.0813, 0.2829], ["O", 0.3773, 0.2969, 0.928], ["Al", 0.0923, 0.2471, 0.1244], ["O", 0.7648, 0.2647, 0.8974], ["O", 0.4748, 0.1562, 0.1096], ["Y", 0.8915, 0.7179, 0.9935], ["Al", 0.8436, 0.3357, 0.7892], ["O", 0.1131, 0.1477, 0.2636], ["O", 0.6447, 0.4376, 0.4958], ["O", 0.5049, 0.5896, 0.9777], ["Al", 0.3505, 0.2437, 0.0736], ["Al", 0.4591, 0.0284, 0.2003], ["O", 0.34, 0.9193, 0.6707], ["Al", 0.8974, 0.111, 0.6301], ["O", 0.9413, 0.4746, 0.5525], ["O", 0.8246, 0.8323, 0.1305], ["Al", 0.5459, 0.8473, 0.359], ["O", 0.768, 0.0477, 0.1106], ["O", 0.1521, 0.2957, 0.4578], ["O", 0.4337, 0.8166, 0.8874], ["O", 0.8579, 0.046, 0.7664], ["Y", 0.4586, 0.2742, 0.6291], ["Al", 0.2103, 0.0319, 0.2995], ["O", 0.2018, 0.5435, 0.9038], ["O", 0.0143, 0.7383, 0.3456], ["O", 0.3305, 0.3441, 0.1837], ["Y", 0.593, 0.5827, 0.3665], ["O", 0.6143, 0.3311, 0.0731], ["Y", 0.0966, 0.3771, 0.6316], ["Al", 0.0463, 0.2523, 0.3574], ["O", 0.5938, 0.8458, 0.6945], ["O", 0.0145, 0.018, 0.6062], ["O", 0.9169, 0.2596, 0.669], ["O", 0.3768, 0.0385, 0.8971], ["O", 0.7017, 0.6448, 0.6684], ["Al", 0.1271, 0.7137, 0.6592], ["O", 0.5169, 0.4355, 0.7241], ["Al", 0.0938, 0.4316, 0.8968], ["Al", 0.3526, 0.4861, 0.2372], ["O", 0.5778, 0.9832, 0.292], ["Al", 0.3039, 0.0352, 0.7602], ["O", 0.1663, 0.0483, 0.8325], ["Al", 0.296, 0.3469, 0.4475], ["O", 0.9895, 0.774, 0.6326], ["O", 0.3855, 0.6455, 0.7367], ["O", 0.8933, 0.9476, 0.3432], ["O", 0.5202, 0.6232, 0.5453], ["Y", 0.7944, 0.2428, 0.0932], ["O", 0.0375, 0.3555, 0.243], ["O", 0.2207, 0.764, 0.0217], ["Y", 0.5289, 0.2865, 0.261], ["O", 0.1407, 0.5644, 0.6533], ["O", 0.7574, 0.0934, 0.5593], ["O", 0.5938, 0.8338, 0.0324], ["O", 0.4005, 0.9294, 0.0975], ["Y", 0.5728, 0.2165, 0.9187], ["O", 0.3016, 0.3954, 0.5975], ["O", 0.2141, 0.1803, 0.0338], ["Al", 0.6094, 0.7464, 0.5812], ["O", 0.7377, 0.5985, 0.252], ["O", 0.1978, 0.7815, 0.7848], ["Al", 0.3112, 0.8837, 0.5195], ["O", 0.9704, 0.167, 0.0842], ["O", 0.7801, 0.8521, 0.8933], ["O", 0.009, 0.6112, 0.1196], ["Y", 0.3298, 0.582, 0.5612], ["O", 0.6153, 0.0246, 0.9279], ["Y", 0.8137, 0.3468, 0.5138], ["Y", 0.7552, 0.0766, 0.3697], ["O", 0.151, 0.9258, 0.2003]]}, "structure_after_r2scan": {"lattice_angstrom": [[11.606, -0.468, -0.528], [-0.468, 11.174, 0.108], [-0.528, 0.108, 11.6]], "sites_fractional": [["Al", 0.2399, 0.215, 0.8633], ["O", 0.4348, 0.8366, 0.4645], ["O", 0.6713, 0.7854, 0.443], ["Y", 0.9717, 0.0012, 0.1578], ["O", 0.4802, 0.4502, 0.2396], ["Y", 0.6768, 0.4958, 0.0844], ["O", 0.0772, 0.3937, 0.0296], ["O", 0.3136, 0.4838, 0.3896], ["Y", 0.2165, 0.969, 0.0149], ["O", 0.7413, 0.6166, 0.9534], ["O", 0.0053, 0.7046, 0.8467], ["O", 0.7535, 0.4048, 0.6838], ["O", 0.5612, 0.1459, 0.7312], ["Y", 0.3736, 0.4885, 0.8273], ["O", 0.2296, 0.7617, 0.5452], ["Al", 0.3567, 0.799, 0.7605], ["Y", 0.0227, 0.9228, 0.7745], ["Y", 0.8396, 0.7487, 0.2998], ["Y", 0.4169, 0.7108, 0.0888], ["O", 0.9583, 0.4332, 0.8092], ["Y", 0.6931, 0.0143, 0.7772], ["O", 0.9023, 0.2226, 0.377], ["O", 0.1576, 0.3284, 0.8085], ["Y", 0.6086, 0.7219, 0.8737], ["O", 0.3795, 0.2546, 0.4651], ["Al", 0.4904, 0.9403, 0.9807], ["O", 0.6642, 0.2368, 0.345], ["Al", 0.1525, 0.6944, 0.8995], ["O", 0.846, 0.4151, 0.1053], ["Y", 0.1438, 0.7258, 0.2029], ["O", 0.0262, 0.9186, 0.984], ["O", 0.4967, 0.7161, 0.2734], ["Y", 0.0425, 0.8992, 0.4678], ["Al", 0.6349, 0.496, 0.6391], ["Y", 0.9073, 0.5807, 0.681], ["O", 0.2801, 0.6053, 0.1834], ["Al", 0.9904, 0.4626, 0.1265], ["Al", 0.7195, 0.9231, 0.052], ["O", 0.2208, 0.9801, 0.4444], ["O", 0.3357, 0.2038, 0.7423], ["O", 0.3686, 0.086, 0.2967], ["O", 0.3706, 0.3116, 0.9383], ["Al", 0.1166, 0.2686, 0.1283], ["O", 0.7845, 0.2121, 0.8609], ["O", 0.4664, 0.177, 0.129], ["Y", 0.8932, 0.7389, 0.9843], ["Al", 0.8466, 0.3167, 0.7688], ["O", 0.1197, 0.1544, 0.2755], ["O", 0.6044, 0.4063, 0.5037], ["O", 0.4885, 0.5834, 0.9718], ["Al", 0.3475, 0.2566, 0.0777], ["Al", 0.4607, 0.0336, 0.2043], ["O", 0.353, 0.9356, 0.6724], ["Al", 0.8977, 0.0949, 0.6201], ["O", 0.9213, 0.4631, 0.537], ["O", 0.8353, 0.8329, 0.1327], ["Al", 0.5407, 0.8366, 0.3651], ["O", 0.7797, 0.0503, 0.1402], ["O", 0.1335, 0.3068, 0.4677], ["O", 0.4359, 0.8195, 0.8909], ["O", 0.8685, 0.0065, 0.7425], ["Y", 0.4752, 0.2799, 0.6322], ["Al", 0.224, 0.0487, 0.3076], ["O", 0.2043, 0.5534, 0.8957], ["O", 0.024, 0.746, 0.3364], ["O", 0.2767, 0.3332, 0.1778], ["Y", 0.5856, 0.5688, 0.3644], ["O", 0.6385, 0.3191, 0.0238], ["Y", 0.0751, 0.3777, 0.6244], ["Al", 0.0412, 0.2637, 0.3455], ["O", 0.6115, 0.8365, 0.7011], ["O", 0.0247, 0.0298, 0.5979], ["O", 0.919, 0.248, 0.6594], ["O", 0.3929, 0.0437, 0.9083], ["O", 0.728, 0.6373, 0.66], ["Al", 0.1342, 0.7147, 0.6485], ["O", 0.5306, 0.4401, 0.7382], ["Al", 0.0954, 0.4329, 0.8885], ["Al", 0.3282, 0.4738, 0.2408], ["O", 0.5742, 0.9747, 0.2935], ["Al", 0.3255, 0.0499, 0.7658], ["O", 0.1849, 0.0523, 0.8232], ["Al", 0.2783, 0.3574, 0.4766], ["O", 0.0024, 0.7783, 0.619], ["O", 0.3913, 0.6594, 0.7228], ["O", 0.9006, 0.9452, 0.345], ["O", 0.5384, 0.6159, 0.5473], ["Y", 0.8042, 0.23, 0.0473], ["O", 0.0601, 0.3741, 0.2372], ["O", 0.219, 0.7697, 0.0218], ["Y", 0.4915, 0.2671, 0.3226], ["O", 0.1105, 0.565, 0.6644], ["O", 0.7664, 0.101, 0.5349], ["O", 0.5886, 0.8281, 0.0544], ["O", 0.4023, 0.9272, 0.1034], ["Y", 0.5351, 0.2092, 0.9069], ["O", 0.3061, 0.4278, 0.6129], ["O", 0.2125, 0.1777, 0.0247], ["Al", 0.6381, 0.7442, 0.5891], ["O", 0.7263, 0.5857, 0.2605], ["O", 0.2045, 0.7852, 0.7791], ["Al", 0.3212, 0.8956, 0.5216], ["O", 0.9846, 0.1784, 0.0875], ["O", 0.7562, 0.8698, 0.9141], ["O", 0.0049, 0.6208, 0.1094], ["Y", 0.3527, 0.6126, 0.54], ["O", 0.6183, 0.0362, 0.9607], ["Y", 0.7854, 0.3155, 0.4968], ["Y", 0.7586, 0.0736, 0.3451], ["O", 0.1648, 0.9391, 0.2019]]}, "run_times": ["r²SCAN and HSE06 on the channel's crystal in our DFT code (8 atoms): 26 s on 16 vCPUs (Intel Xeon).", "melt, quench and vibrations of the glass with PET-MAD, 6 runs (110 atoms): 1,494 to 2,301 s each on 4 vCPUs (AMD EPYC).", "r²SCAN relaxation of the glass in our DFT code, 6 runs (110 atoms): 90 to 662 s each on 16 vCPUs (AMD EPYC, Intel Xeon).", "levels of the glass in our DFT code, once with HSE06 and twice with dielectric-dependent PBE0, 6 runs (110 atoms): 173 to 328 s each on 16 vCPUs (AMD EPYC, Intel Xeon).", "melt and quench of the insulator on the channel with PET-MAD, 10 runs (224 atoms): 811 to 1,149 s each on 16 vCPUs (AMD EPYC, Intel Xeon).", "r²SCAN relaxation of the stack in our DFT code, 10 runs (224 atoms): 106 to 423 s each on 16 vCPUs (AMD EPYC, Intel Xeon)."]}